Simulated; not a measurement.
{"formula": "Ni2N", "space_group": "P4/mmm", "property": "electric field gradients and quadrupole couplings", "method": {"name": "r²SCAN", "program": "our DFT code", "known_error": "In our tests on 74 crystals, 83 quadrupole couplings of various elements lay typically 10% from the measured ones, and within 25% four times in five, though small ones can be far off."}, "notes": ["The gradients are for atoms at rest. Vzz is the tensor's principal value of largest size. A coupling is the size of eQVzz/h, for the isotope's tabulated quadrupole moment Q (Stone, IAEA, INDC(NDS)-0833, 2021). A site's number counts its element's sites in the structure's order."], "caution": "Some of these results are doubtful; see the notes after them.", "structure": {"cell": {"a": 2.778, "c": 3.628}, "sites": [["Ni", "1a", 0, 0, 0], ["Ni", "1d", 0.5, 0.5, 0.5], ["N", "1b", 0, 0, 0.5]], "relaxed_in": "r²SCAN", "starting_structure": "a calculated one from the Open Quantum Materials Database"}, "values": {"sites": {"Ni1": {"Vzz_1e21_V_per_m2": 6.42, "asymmetry": 0.0, "isotope": "61Ni", "quadrupole_coupling_size_MHz": 25.1, "highest_NQR_line_MHz": 12.6}, "Ni2": {"Vzz_1e21_V_per_m2": -6.81, "asymmetry": 0.0, "isotope": "61Ni", "quadrupole_coupling_size_MHz": 26.7, "highest_NQR_line_MHz": 13.3}, "N": {"Vzz_1e21_V_per_m2": -2.54, "asymmetry": 0.0, "Vzz_axis": "along c (towards a neighbouring Ni)", "isotope": "14N", "quadrupole_coupling_size_MHz": 1.26, "highest_NQR_line_MHz": 0.942}}}, "ground_state": {"method": "r²SCAN", "program": "our DFT code", "energy_above_hull_meV_per_atom": 95, "magnetic_order": "none"}, "notes_on_the_results": {"notes": ["By Löwdin's projections, N's p orbital along the axis of Vzz holds 1.51 electrons, and the two across it 1.43 each on average. These counts move charge from anions to cations, so they compare only between sites with like neighbours, and to about 0.03 electron. In our tests an imbalance of under 0.2 electron followed the gradient poorly.", "The gradient at Ni1 and Ni2 is less sure than the known error says. In our repeats of gradients over 0.3 × 10²¹ V/m² that passed our other checks, our DFT code's and VASP's sizes differed by over a quarter at 17 of 48 sites of Ni and 12 of 44 of Ir, against 4% of all others.", "At Ni1 and Ni2, a coarser mesh of k-points may change the gradient by up to a quarter, or by 0.04 × 10²¹ V/m² where it is small."]}, "run_times": {"this_property": ["Our DFT code, r²SCAN single point with electric field gradients (3 atoms, 34,496 k-points): 16 s on 16 vCPUs (AMD EPYC).", "Our DFT code, r²SCAN single point with electric field gradients (3 atoms, 13,500 k-points): 17 s on 4 vCPUs (AMD EPYC).", "Our DFT code, r²SCAN single point (3 atoms, 7,436 k-points): 18 s on 4 vCPUs (AMD EPYC).", "Together these used 6.6 vCPU-minutes."]}}